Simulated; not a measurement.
{"formula": "Li2Co(SO4)2", "space_group": "P2_1/c", "property": "electric field gradients and quadrupole couplings", "method": {"name": "r²SCAN+U (U = 2.3 eV on Co)", "program": "dft", "known_error": "In our tests on 74 crystals, none a known magnet or with a U, 83 quadrupole couplings lay typically 10% from the measured ones, but small ones can be far off, and in four salts with nearly degenerate d orbitals Fe's Mössbauer splittings were mostly 1.6 to 3 times too large."}, "notes": ["The gradients are for atoms at rest. Vzz is the tensor's principal value of largest size. A coupling is the size of eQVzz/h, for the isotope's tabulated quadrupole moment Q (Stone, IAEA, INDC(NDS)-0833, 2021). A site's number counts its element's sites in the structure's order.", "The gradients are those of the magnetic state, whose order, uneven filling of the orbitals or slight distortion can give a site a gradient or an asymmetry that the structure's symmetry forbids. Where it makes a site's atoms differ, the largest is given. An NQR line leaves out the hyperfine field of that order, which would split it.", "The remaining notes are on the crystal's structure and ground state.", "In our tests on oxides, the gap in r²SCAN with a U missed measured ones by 0.5 eV on average, and was about as often too wide as too narrow.", "r²SCAN+U can choose the wrong magnetic order, or give one to a crystal that really has none."], "caution": "The crystal's structure or ground state is in some doubt; see the notes after the results.", "values": {"sites": {"Li": {"Vzz_1e21_V_per_m2": -0.067, "asymmetry": 0.41, "isotope": "7Li", "quadrupole_coupling_size_MHz": 0.065, "highest_NQR_line_MHz": 0.033}, "Co": {"Vzz_1e21_V_per_m2": 8.73, "asymmetry": 0.75, "Vzz_axis": "at 68° to its shortest bond (to O)", "isotope": "59Co", "quadrupole_coupling_size_MHz": 88.7, "highest_NQR_line_MHz": 17.8}, "S": {"Vzz_1e21_V_per_m2": -0.75, "asymmetry": 0.55, "isotope": "33S", "quadrupole_coupling_size_MHz": 1.26, "highest_NQR_line_MHz": 0.662}, "O1": {"Vzz_1e21_V_per_m2": 13.3, "asymmetry": 0.13, "isotope": "17O", "quadrupole_coupling_size_MHz": 8.26, "highest_NQR_line_MHz": 2.47}, "O2": {"Vzz_1e21_V_per_m2": 14.2, "asymmetry": 0.14, "isotope": "17O", "quadrupole_coupling_size_MHz": 8.78, "highest_NQR_line_MHz": 2.62}, "O3": {"Vzz_1e21_V_per_m2": 14.3, "asymmetry": 0.08, "isotope": "17O", "quadrupole_coupling_size_MHz": 8.86, "highest_NQR_line_MHz": 2.65}, "O4": {"Vzz_1e21_V_per_m2": 14.0, "asymmetry": 0.3, "isotope": "17O", "quadrupole_coupling_size_MHz": 8.65, "highest_NQR_line_MHz": 2.55}}}, "structure": {"cell": {"a": 4.969, "b": 8.075, "c": 8.767, "beta": 121.43}, "sites": [["Li", "4e", 0.0057, 0.1342, 0.6008], ["Co", "2a", 0, 0, 0], ["S", "4e", 0.3377, 0.6966, 0.3022], ["O", "4e", 0.184, 0.5809, 0.1523], ["O", "4e", 0.2035, 0.6339, 0.7463], ["O", "4e", 0.2866, 0.6486, 0.4484], ["O", "4e", 0.318, 0.1997, 0.1267]], "relaxed_in": "r²SCAN+U (U = 2.3 eV on Co)", "starting_structure": "a calculated one from the Materials Project"}, "ground_state": {"method": "r²SCAN+U", "program": "dft", "energy_above_hull_meV_per_atom": 0, "magnetic_order": "antiferromagnetic"}, "notes_on_the_results": {"notes": ["By Löwdin's projections, Co's d orbitals hold 7.19 electrons, and dxy + dx²−y² − (dxz + dyz)/2 − dz² is +0.30, with z along the axis of Vzz. These counts move charge from anions to cations, so they compare only between sites with like neighbours, and to about 0.03 electron. A positive imbalance makes Vzz more positive, but uneven p orbitals, which aren't counted, often outweigh it.", "The remaining notes are on the crystal's structure and ground state.", "The electrons with a U may settle in several states, and this is the lowest that a search found in this cell."]}, "run_times": {"this_property": ["r²SCAN+U single point with electric field gradients (26 atoms, 144 k-points, spin-polarised): 69 s on 16 vCPUs (AMD EPYC).", "r²SCAN+U single point (26 atoms, 144 k-points, spin-polarised): 84 s on 16 vCPUs (AMD EPYC).", "Together these used 41 vCPU-minutes."]}}